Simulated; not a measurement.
{"formula": "CaZrIrO6", "space_group": "P-31c", "property": "relaxed structure and formation energy", "method": {"name": "r²SCAN", "program": "dft", "known_error": "On oxides and halides in our tests, it missed measured formation enthalpies by 0.07 eV per atom and volumes by 1% on average. Its competing phases and elements may have used any of our builds. Put on one zero, their energies agreed within 0.13 meV per atom in nine of ten, but about one magnetic run in fifty ended in another state."}, "notes": ["A learned potential took the relaxation's first steps, and DFT finished it. No distortion of lower symmetry was looked for, except any that an order of spins or orbitals brings, so the crystal may be unstable against one.", "The values with spin–orbit coupling rest on a further run, with no atom moved and the spins started along c. All the others leave it out.", "The hull is built from a list of measured and predicted phases of these elements, in the same method. Most of those were relaxed by a learned potential and then loosely by DFT, which in a few left the potential's cell as it was.", "In our tests the cohesive energies of 22 transition metals missed by 0.4 eV per atom on average, and a compound carries its elements' errors in proportion.", "Our list of phases has no other structure of this formula, so none was compared.", "Its gap is called direct or indirect in the zone of the magnetic cell, which is twice as large as the crystal's primitive cell and folds its bands.", "With spin–orbit coupling a gap in r²SCAN is usually too narrow, so it needn't be nearer the real one than the gap without.", "The magnetic orders were compared without spin–orbit coupling, which is strong on Ir, and can change which is lowest.", "r²SCAN can choose the wrong magnetic order, or give one to a crystal that really has none."], "caution": "Some of these results are doubtful; see the notes after them.", "values": {"formation_energy_eV_per_atom": -2.271, "energy_above_hull_meV_per_atom": 75, "cohesive_energy_eV_per_atom": 5.82, "band_gap_eV": 0.85, "gap_is_direct": false, "least_direct_gap_eV": 0.93, "density_g_per_cm3": 5.77, "volume_Å3_per_atom": 13.42, "magnetic_order": "antiferromagnetic", "net_moment_μB_per_formula_unit": 0.0, "formation_energy_with_spin_orbit_eV_per_atom": -2.281, "band_gap_with_spin_orbit_eV": 0.73, "dimensions_of_bonding": 3, "is_polar": false, "nearest_neighbours_Å": {"Ir–O": 1.93, "Zr–O": 2.1, "Ca–O": 2.38}, "neighbours": {"Ca": "6 O at 2.38 Å [CaO₆ octahedron]", "Zr": "6 O at 2.10 Å [ZrO₆ octahedron, angles 77 to 96°]", "Ir": "6 O at 1.93 Å [IrO₆ octahedron, angles 85 to 92°]", "O": "1 Ir at 1.93 Å, 1 Zr at 2.10 Å (Ir–O–Zr 99°) and 1 Ca at 2.38 Å"}, "shortest_distances_of_other_pairs_Å": {"Zr–Ir": 3.07, "Ca–Zr": 3.94, "Ca–Ir": 3.94}, "lowest_mixture_of_other_formulas": [{"formula": "Ca2Ir2O7", "space_group": "Fd-3m", "share_of_atoms": 0.611, "formation_energy_eV_per_atom": -1.795, "structure_is_from": "Alexandria"}, {"formula": "ZrO2", "space_group": "P2_1/c", "share_of_atoms": 0.333, "formation_energy_eV_per_atom": -3.742, "structure_is_from": "the Materials Project"}, {"formula": "O2", "space_group": "C2/m", "share_of_atoms": 0.056, "formation_energy_eV_per_atom": -0.028, "structure_is_from": "the Materials Project"}], "energy_above_that_mixture_meV_per_atom": 75}, "structure": {"cell": {"a": 5.322, "c": 9.85}, "sites": [["Ca", "2b", 0, 0, 0], ["Zr", "2c", "1/3", "2/3", 0.25], ["Ir", "2d", "2/3", "1/3", 0.25], ["O", "12i", 0.0233, 0.3744, 0.6409]], "relaxed_in": "r²SCAN", "before_relaxation": {"source": "a calculated one from the Alexandria database", "space_group": "P-31c", "cell": {"a": 5.376, "c": 10.037}, "sites": [["Ca", "2b", 0, 0, 0], ["Zr", "2c", "1/3", "2/3", 0.25], ["Ir", "2d", "2/3", "1/3", 0.25], ["O", "12i", 0.0227, 0.3733, 0.6409]]}}, "notes_on_the_results": {"notes": ["Through its 6 O, Ca shares corners with 6 Zr and 6 Ir. Through its 6 O, Zr shares edges with 3 Ir, and corners with 6 Ca. Through its 6 O, Ir shares edges with 3 Zr, and corners with 6 Ca.", "The formation energy is relative to fcc Ca, ω-Zr (lower in r²SCAN than its usual form), fcc Ir and O₂ molecules.", "The magnetic order is undecided, since the states that were compared may fill their orbitals differently.", "Its band edges weren't searched for again with spin–orbit coupling, so its gap with that may be too wide.", "Without a U, the gap in r²SCAN of a compound with moments on an open d shell can be several times too narrow."]}, "run_times": {"relaxation_and_ground_state": ["The learned potential PET-MAD, first guess at the structure, which DFT may not use (18 atoms): 14 s on 4 vCPUs (AMD EPYC).", "r²SCAN single point, 6 runs (18 atoms): from 10 s (75 k-points, light settings) to 18 s (108 k-points, spin-polarised, light settings) on 4 vCPUs (AMD EPYC), summing to 85 s.", "r²SCAN single point, 7 runs (spin-polarised): from 11 s (18 atoms, 192 k-points) to 25 s (36 atoms, 90 k-points) on 16 vCPUs (AMD EPYC), summing to 2.0 min.", "r²SCAN relaxation, 2 runs (spin-polarised): 10 s (18 atoms, 75 k-points, 6 steps) and 26 s (36 atoms, 54 k-points, 5 steps) on 16 vCPUs (AMD EPYC).", "r²SCAN single point with band energies, 4 runs (36 atoms, spin-polarised): from 14 s (24 k-points, bands at 13 k-points) to 58 s (90 k-points, bands at 94 k-points) on 16 vCPUs (AMD EPYC), summing to 2.4 min.", "r²SCAN+SOC single point with band energies (36 atoms, 24 k-points, bands at 13 k-points): 47 s on 16 vCPUs (AMD EPYC).", "Together these used 99 vCPU-minutes."]}}